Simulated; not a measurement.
{"formula": "Co2Si", "space_group": "Pnma", "property": "relaxed structure and ground state", "method": {"name": "r²SCAN+D3", "program": "dft", "in_general": "The crystal is relaxed with density functional theory in a plane-wave PAW code, using r²SCAN+D3, with spin. That is r²SCAN, a meta-GGA functional, with the D3(BJ) correction for dispersion forces. DFT starts from a learned potential's guess (PET-MAD or PET-OMat) where that lies near the starting structure, and from the starting structure too where the guess goes far. A few collinear magnetic orders are tried wherever a moment survives, and the relaxation keeps the starting symmetry unless such an order lowers it. All this is at 0 K, for perfectly ordered crystals, without zero-point energy, spin–orbit coupling or a Hubbard U. D3 adds an attraction between pairs of atoms, whose strength goes by their elements and their numbers of neighbours. It is used with Becke–Johnson damping and without its three-body term. D4 has one, but its pair terms differ too, since they depend on charges and have other fitted numbers. In the binding between layers, chains or molecules, that difference outweighed the triples in about half of 38 crystals that we compared. For some elements the pairs' strength can change abruptly with the number of neighbours, which put steps of up to 75 meV per atom in the energies of their measured crystals as we scaled the cells. Such steps turned up with Cr, Mn, Fe, Co, Ni, Ge, Mo, Tc, Ru, Pd, In, Sn, W, Re, Tl and Pb, though seldom with some of them.", "caveats": ["In our tests, without D3, r²SCAN made most magnetic metals' net moments too large, a few by over half. A weak moment can be several times too large, and even a large one may not be real.", "r²SCAN puts the magnetic metals Cr, Fe and Co too low in energy beside many of their compounds, so one that has been made can seem unstable, most of all where that element is among its competing phases. In our tests, the formation energies of CoSb, Co₂P, Zr₂Co, HfCo₂, FeGe, FeSi and Cr₃Si lay about 0.1 to 0.2 eV per atom above measured ones, but those of Pt's alloys with Cr or Fe (CrPt₃, FePt, FePt₃ and Fe₃Pt) lay about as far below."]}, "notes": ["r²SCAN puts the magnetic metals Cr, Fe and Co too low in energy beside many of their compounds, so one that has been made can seem unstable, most of all where that element is among its competing phases. In our tests, the formation energies of CoSb, Co₂P, Zr₂Co, HfCo₂, FeGe, FeSi and Cr₃Si lay about 0.1 to 0.2 eV per atom above measured ones, but those of Pt's alloys with Cr or Fe (CrPt₃, FePt, FePt₃ and Fe₃Pt) lay about as far below.", "In our tests, without D3, r²SCAN made most magnetic metals' net moments too large, a few by over half. A weak moment can be several times too large, and even a large one may not be real.", "The dispersion term of r²SCAN+D3 can change abruptly with an atom's number of neighbours. As we scaled measured crystals' cells, this put steps of up to 15 meV per atom in the energies of some with Co. We didn't check this crystal or its elements' references for such a step. One could make its cell and energy wrong."], "values": {"volume_Å3_per_atom": 10.28, "density_g_per_cm3": 7.86, "formation_energy_eV_per_atom": -0.365, "band_gap_eV": 0.0, "magnetic_order": "ferromagnetic", "net_spin_moment_μB_per_formula_unit": 1.49, "largest_atomic_spin_moment_μB": 1.05}, "structure": {"cell": {"a": 4.821, "b": 3.689, "c": 6.935}, "sites": [["Co", "4c", 0.0355, 0.25, 0.2216], ["Co", "4c", 0.1729, 0.25, 0.5636], ["Si", "4c", 0.1995, 0.25, 0.8965]], "relaxed_in": "r²SCAN+D3", "starting_structure": "a measured one from the Crystallography Open Database", "before_relaxation": {"space_group": "Pnma", "cell": {"a": 4.918, "b": 3.738, "c": 7.109}, "sites": [["Co", "4c", 0.038, 0.25, 0.218], ["Co", "4c", 0.174, 0.25, 0.562], ["Si", "4c", 0.202, 0.25, 0.889]]}}, "measured": ["Measured at an unlisted temperature: a = 4.918 Å, b = 3.738 Å and c = 7.109 Å (Wyckoff, Crystal Structures, volume 1, 1963; COD 9009209). The relaxed volume is 5.6% smaller. In the measured cell, the relaxed fractional coordinates put every atom within 0.06 Å of its measured place."], "notes_on_the_results": {"notes": ["Relaxed Co₂Si: space group Pnma, 12 atoms in the primitive cell, 10.28 Å³ per atom, 7.86 g/cm³", "Neighbours: Co1 has 5 Si (2 at 2.31, 1 at 2.39 and 2 at 2.55 Å) and 8 Co at 2.44 to 2.64 Å. Co2 has 5 Si at 2.26 to 2.55 Å and 8 Co at 2.46 to 2.64 Å. Si has 10 Co at 2.26 to 2.55 Å. The shortest Si–Si distance is 3.03 Å.", "Formation energy: −0.365 eV per atom, from ferromagnetic fcc Co (space group Fm-3m; r²SCAN+D3 puts this form 24 meV per atom lower than hcp Co) and Si (space group Fd-3m).", "Magnetism: ferromagnetic, with a net moment of 1.49 μB per formula unit (μ₀M = 0.564 T). The moments within atomic spheres, whose radii are about 0.4 of each atom's shortest bond and so grow with it, are Co1 1.05, Co2 0.66, Si −0.05 μB.", "This is the lowest state found from 17 collinear starts. On the structure relaxed from parallel spins, rougher runs with fewer k-points give the states these energies in meV per Co, by the share of pairs that are opposed: parallel, 0; none of Co1–Co1 at 2.44 Å, half of Co1–Co2 at 2.57 Å, none of Co2–Co2 at 3.54 Å and half of Co1–Co1 at 3.60 Å, +18.5; none of Co1–Co1 at 2.44 Å, half of Co1–Co2 at 2.57 Å, all of Co2–Co2 at 3.54 Å and half of Co1–Co1 at 3.60 Å, +18.7; all of Co1–Co1 at 2.44 Å, half of Co1–Co2 at 2.57 Å, all of Co2–Co2 at 3.54 Å and half of Co1–Co1 at 3.60 Å (0.6 μB on Co), +49. With each relaxed and with the full k-points, the best other state lies 16.0 meV per Co higher. The list leaves out further states, from +37 up.", "Band gap (r²SCAN+D3): none, so it is a metal. The density of states at the Fermi level, averaged over about 0.1 eV, is 0.48 per eV per atom. Its spin polarisation is 23%, in favour of the minority spin."]}, "run_times": {"this_calculation": ["r²SCAN+D3 single point, 7 runs (12 atoms): from 7 s (280 k-points, light settings) to 32 s (280 k-points, spin-polarised, light settings) on 4 vCPUs (AMD EPYC), summing to 2.0 min.", "r²SCAN+D3 single point, 7 runs (spin-polarised): from 10 s (24 atoms, 144 k-points, light settings) to 25 s (24 atoms, 350 k-points) on 16 vCPUs, summing to 1.9 min.", "r²SCAN+D3 relaxation, 4 runs: from 7 s (12 atoms, 320 k-points, 6 steps) to 53 s (24 atoms, 160 k-points, spin-polarised, 5 steps) on 16 vCPUs (AMD EPYC), summing to 1.7 min.", "r²SCAN+D3 single point, 6 runs (spin-polarised, light settings): from 18 s (12 atoms, 280 k-points) to 2.0 min (24 atoms, 144 k-points) on 16 vCPUs, summing to 4.7 min.", "r²SCAN+D3 single point, 3 runs (12 atoms, 280 k-points, spin-polarised, light settings): 52 s to 3.8 min each on 4 vCPUs, summing to 7.5 min.", "r²SCAN+D3 relaxation, 2 runs (12 atoms, 320 k-points, spin-polarised): 5.2 min (7 steps) and 6.8 min (8 steps) on 16 vCPUs (AMD EPYC).", "r²SCAN+D3 single point with band energies (12 atoms, 700 k-points, bands at 310 k-points, spin-polarised): 24 s on 16 vCPUs (AMD EPYC).", "s-dftd3, D3 dispersion energies at several volumes (12 atoms): 1 s on 4 vCPUs (AMD EPYC).", "Together these used 6.1 vCPU-hours."]}}